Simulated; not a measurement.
{"what": "The passage of one Ne atom from the gas through monolayer 1T-PtSe₂ with no defect.", "series": ["Gases through monolayer 1T-PtSe₂ with no defect (the gas changes)", "Ne through openings in monolayer 1T-PtSe₂ (the opening changes)", "Ne through sheets with no defect (the sheet changes)"], "method": "Plane-wave PAW DFT in VASP 6.6.1, with Gaussian smearing of 0.01 eV, and a correction of the energy for the cell's dipole. Structures, and every value that names no other method, are from r²SCAN+rVV10 on Γ alone, at its own lattice constant. Structures, paths and vibrations are on quicker settings (450 eV, coarser grids and softer datasets), and the values under energies are single points at 500 eV. At each minimum and top the next lower total moment was tried too. So was the next higher, if the free guest and the empty sheet have that much, if moments were opposed, or if the gap for turning a spin was under 1.2 eV. Where a low-lying state had two or more unpaired electrons on separate atoms, one start with those opposed was tried as well. The values of HSE06+D3(BJ), rev-vdW-DF2, RPBE+D3(0) are single points at those structures, from r²SCAN+rVV10's lowest spin state and any of another total within 0.4 eV, and not their own minima or saddles. D3 is added by the library dftd3, with no three-body term. Each value under energies includes the change that r²SCAN+rVV10 gave on a shifted 2×2 k-mesh. The periodic cell is neutral, with one guest, and the sheet free-standing, with no substrate or field. Spin is collinear, with no spin–orbit coupling. Energies are static, with no zero-point or thermal terms, except where they say so.", "search": "The learned potential PET-MAD-S 1.6 proposed the structures. It relaxed the gas from 36 random places and turns within the sheet, each at a fixed height and within 2.0 Å of the cell's middle, and from ten above it. From 6 of the lowest of those in which the gas and the sheet stayed whole, it pulled the gas out to both sides, which gave 4 whole ways through. r²SCAN+rVV10 followed the lowest 2 unlike ones from end to end, by our own optimiser: each image was relaxed across the path, with a spring to its proposed place, and the saddles of any highest humps were then converged with no spring. A saddle's order was tested only in the gas's own vibrations. Minima were relaxed in r²SCAN+rVV10 with every atom free and the cell fixed. No way was tried on which the gas comes out in pieces or changes atoms with the sheet, and reactions weren't searched for, so a lower route or minimum may exist.", "lab_check": "This kind missed four of its five marks against measurements, in r²SCAN+rVV10, one of them only for want of two rates. The barriers out of bilayer silica's cage for Ar, Kr and Xe are 1% under, 11% over and 22% over those that we infer from release temperatures on Ru (Zhong et al., Adv. Funct. Mater. 29, 1806583), so their rise from Ar to Xe is 57% too steep. Ten wells on graphene are 19% deeper in all than values scaled from graphite's, and neon's twice as deep. Three wells' heights are within 4%. Of twelve measured limits on rates through perfect sheets, ten are met, and for two we have no rate. We found no measured barrier for a known vacancy, boundary or hole, so those are unchecked.", "known_errors": "The search can miss a lower path or minimum. Eight random cases were searched again, harder and from another seed: seven gave the same within 2 meV, and one a top 16% higher. In cells 1.8 times as large, three cases on graphene and h-BN had tops and wells within 7%. The other functionals are at the main one's lattice constant, so part of their spread is strain. In graphene and h-BN, RPBE gains about 0.8 eV for each Å by which the sheet's bonds lengthen in all, which can be most of a low barrier, and rev-vdW-DF2 a third of that. On the chalcogenides that turns the relaxations' noise into up to 0.01 eV, or all of helium's well. ", "definitions": "Energies count from the free, relaxed gas and the empty sheet, unless they say otherwise. The path runs from above the sheet to below it. A height is that of the gas's centre of mass over the sheet's middle plane, as that lies about the opening. A well is a minimum in which the gas is whole, and none of its atoms lies within 1.2 times their covalent radii's sum of one of the sheet's. A minimum that fails that test counts as bonded, but for a noble gas's. The energy that is simply called the well's is that of the lowest before the path's first hump, or where the faces are alike, of any deeper one after its last, whose mirror image would come first. One within the opening is any between the first and last humps, and can lie outside the sheet. The contacts are the shortest, and the tightest for the atoms' covalent radii, and needn't be whole shells. An element's widening is the mean move, away from the gas and within the sheet's plane, of its atom that is nearest to the gas and any up to 0.3 Å further.", "doubts": ["Some of these results are doubtful; see the notes after them."], "empty_sheet": {"cell": "Pt16Se32", "lattice_constant_A": 3.688, "faces_are_alike": true, "widest_straight_channel_radius_to_the_nuclei_A": 1.22, "cell_moment_muB": 0, "gap_between_the_cells_levels_at_Γ_eV": {"r²SCAN+rVV10": 1.55, "HSE06+D3(BJ)": 1.93}}, "free_gas": {"moment_muB": 0}, "energies": {"top_over_the_free_gas_eV": {"r²SCAN+rVV10": 5.59, "HSE06+D3(BJ)": 6.1, "rev-vdW-DF2": 5.38, "RPBE+D3(0)": 5.71}, "well_over_the_free_gas_eV": {"r²SCAN+rVV10": -0.05, "HSE06+D3(BJ)": -0.042, "rev-vdW-DF2": -0.03, "RPBE+D3(0)": -0.034}, "top_over_the_well_eV": {"r²SCAN+rVV10": 5.64, "HSE06+D3(BJ)": 6.14, "rev-vdW-DF2": 5.41, "RPBE+D3(0)": 5.74}}, "agreement": {"top_over_the_free_gas": "The 4 functionals span 0.72 eV (13% of r²SCAN+rVV10's value), and agree on the sign.", "well_over_the_free_gas": "The 4 functionals span 0.020 eV (40% of r²SCAN+rVV10's value), and agree on the sign."}, "the_gas's_vibrations_per_cm": {"about": "Harmonic, with the sheet held still, and negative where imaginary. Those under about 100 are within the noise.", "at_the_top": [174, 428], "along_the_path": -59}, "what_zero_point_energy_would_add_to_the_top_eV": 0.037, "rates": {"about": "Passages a second through one opening, from the gas at 1 bar, by harmonic transition-state theory with no tunnelling: the prefactor times exp(−top/kT). The prefactor has the ideal gas's free energy, and its vibrations and zero-point energy, free and at the top, with the sheet held still and soft or imaginary modes taken as at least 50 cm⁻¹. It counts one saddle, however many alike there are, and assumes that the opening is empty, so it's rough, by a factor of ten or more. A method whose rate would exceed that at which the gas arrives at the channel is left out.", "at_25_C": {"the_gas's_entropy_J_per_mol_K": 146, "log10_of_arrivals_per_s": 8.2, "log10_of_the_prefactor_per_s": 5.9, "log10_of_the_rate_per_s": {"r²SCAN+rVV10": -88.6, "HSE06+D3(BJ)": -97.2, "rev-vdW-DF2": -85.0, "RPBE+D3(0)": -90.6}, "spread_in_decades": 12.2}, "at_400_C": {"the_gas's_entropy_J_per_mol_K": 163, "log10_of_arrivals_per_s": 8.0, "log10_of_the_prefactor_per_s": 6.2, "log10_of_the_rate_per_s": {"r²SCAN+rVV10": -35.7, "HSE06+D3(BJ)": -39.5, "rev-vdW-DF2": -34.1, "RPBE+D3(0)": -36.6}, "spread_in_decades": 5.4}}, "well_before_the_top": {"height_A": 4.16, "closest_contacts_A": ["Ne to Se 3.51", "Ne to Se 3.56", "Ne to Se 3.56"], "bader_charge_e": -0.01, "largest_move_of_a_sheet_atom_A": 0.0, "cell_moment_muB": 0, "gap_between_the_cells_levels_at_Γ_eV": {"r²SCAN+rVV10": 1.55, "HSE06+D3(BJ)": 1.93}}, "top_of_the_path": {"height_A": -0.01, "closest_contacts_A": ["Ne to Pt 2.32", "Ne to Pt 2.32"], "bader_charge_e": -0.07, "widening_A": {"Pt": 0.4}, "largest_move_of_a_sheet_atom_A": 1.24, "sheet_bonds_opened": ["Pt–Se from 2.51 to 4.43 Å", "Pt–Se from 2.51 to 4.44 Å"], "cell_moment_muB": 0, "gap_between_the_cells_levels_at_Γ_eV": {"r²SCAN+rVV10": 0.65, "HSE06+D3(BJ)": 0.99}, "energy_of_deforming_the_sheet_alone_eV": 3.85}, "path": {"about": "In r²SCAN+rVV10 on the quicker settings and the coarser mesh, with the smearing's entropy. Here energies count from the first image, in which the gas is already near the sheet, at about -0.04 eV from the free gas. The images include the saddles that were climbed. The others are only roughly relaxed, on springs, and can lie a few per cent over those. Of two humps that mirror each other only one was climbed. ", "images_height_A": [4.33, 3.94, 3.55, 3.16, 2.83, 2.8, 2.6, 2.22, 1.91, 1.62, 1.32, 1.04, 0.82, 0.59, 0.28, -0.01, -0.4, -0.7, -0.94, -1.14, -1.41, -1.65, -2.03, -2.42, -2.8, -3.17, -3.55, -3.94, -4.33], "images_eV": [0.0, 0.0, 0.06, 0.26, 0.79, 1.62, 2.12, 2.51, 2.93, 3.36, 3.87, 4.43, 4.87, 5.12, 5.26, 5.3, 5.23, 5.09, 4.82, 4.34, 3.77, 2.75, 1.7, 0.93, 0.45, 0.18, 0.05, 0.0, 0.0], "saddles": [{"height_A": -0.01, "eV": 5.3}], "other_paths_tops_eV": [5.3]}, "structures": {"about": "Cartesian positions in Å, from r²SCAN+rVV10, of the guest and then of 24 of the sheet's atoms about its way.", "cell": [[14.754, 0.0, 0.0], [-7.377, 12.777, 0.0], [0.0, 0.0, 17.0]], "empty": ["Pt -0.92 1.60 0.00", "Se 0.92 0.53 1.33", "Se -0.92 -0.53 -1.33", "Se -0.92 3.73 1.33", "Se -2.77 2.66 -1.33", "Pt 0.92 -1.60 0.00", "Se 2.77 -2.66 1.33", "Se 0.92 -3.73 -1.33", "Pt 2.77 1.60 0.00", "Se 4.61 0.53 1.33", "Se 2.77 -0.53 -1.33", "Pt 0.92 4.79 0.00", "Se 2.77 3.73 1.33", "Se 0.92 2.66 -1.33", "Pt 4.61 -1.60 0.00", "Se 4.61 2.66 -1.33", "Se -4.61 -2.66 1.33", "Pt -4.61 1.60 0.00", "Se -2.77 0.53 1.33", "Se -4.61 -0.53 -1.33", "Pt -0.92 -4.79 0.00", "Pt -2.77 -1.60 0.00", "Se -0.92 -2.66 1.33", "Se -2.77 -3.73 -1.33"], "well_before_the_top": ["Ne -0.92 1.65 4.16", "Pt -0.92 1.60 0.00", "Se 0.92 0.53 1.33", "Se -0.92 -0.53 -1.33", "Se -0.92 3.73 1.33", "Se -2.77 2.66 -1.33", "Pt 0.92 -1.60 0.00", "Se 2.77 -2.66 1.33", "Se 0.92 -3.73 -1.33", "Pt 2.77 1.60 0.00", "Se 4.61 0.53 1.33", "Se 2.77 -0.53 -1.33", "Pt 0.92 4.79 0.00", "Se 2.77 3.73 1.33", "Se 0.92 2.66 -1.33", "Pt 4.61 -1.60 0.00", "Se 4.61 2.66 -1.33", "Se -4.61 -2.66 1.33", "Pt -4.61 1.60 0.00", "Se -2.77 0.53 1.33", "Se -4.61 -0.53 -1.33", "Pt -0.92 -4.79 0.00", "Pt -2.77 -1.60 0.00", "Se -0.92 -2.66 1.33", "Se -2.77 -3.73 -1.33"], "top_of_the_path": ["Ne 0.00 -0.01 -0.01", "Pt -1.26 1.86 -0.59", "Se 1.77 0.07 2.10", "Se -1.78 -0.07 -2.11", "Se -0.96 3.63 1.13", "Se -3.14 2.87 -1.62", "Pt 1.26 -1.86 0.59", "Se 3.15 -2.87 1.62", "Se 0.96 -3.63 -1.13", "Pt 2.78 1.48 0.22", "Se 4.70 0.49 1.46", "Se 2.81 -0.68 -1.03", "Pt 0.94 4.75 -0.04", "Se 2.73 3.71 1.37", "Se 0.99 2.62 -1.37", "Pt 4.76 -1.67 0.17", "Se 4.49 2.62 -1.28", "Se -4.49 -2.62 1.28", "Pt -4.76 1.67 -0.17", "Se -2.81 0.68 1.03", "Se -4.71 -0.49 -1.46", "Pt -0.94 -4.75 0.04", "Pt -2.78 -1.47 -0.22", "Se -0.99 -2.61 1.37", "Se -2.73 -3.71 -1.37"]}, "notes_on_the_results": {"doubts": ["The finer k-mesh moved r²SCAN+rVV10's top by 0.34 eV (6%), so it probably depends on the cell's size too."]}, "run_times": ["r²SCAN+rVV10 relaxations of the perfect sheet's unit in VASP, at eight lattice constants (3 atoms): 648 s on 8 vCPUs (AMD EPYC).", "r²SCAN+rVV10 relaxation in VASP, with any trials of other spin states, 4 runs (48 to 49 atoms): 183 to 264 s each on 32 vCPUs (AMD EPYC).", "a search for resting places and paths, by the learned potential PET-MAD-S 1.6 (49 atoms): 332 s on 8 vCPUs (Intel Xeon).", "r²SCAN+rVV10 relaxation of one image across its path, in VASP, 70 runs (49 atoms): 154 to 2,358 s each on 16 vCPUs (AMD EPYC, Intel Xeon).", "r²SCAN+rVV10 search for a saddle in VASP, with the guest's vibrations and any trials of other spin states there, 3 runs (49 atoms): 1,027 to 1,472 s each on 32 vCPUs (AMD EPYC).", "single points in VASP, with any trials of other spin states, by r²SCAN+rVV10, rev-vdW-DF2, RPBE+D3(0), 3 runs (48 to 49 atoms): 1,020 to 2,446 s each on 16 vCPUs (AMD EPYC).", "single points in VASP, with any trials of other spin states, by r²SCAN+rVV10, HSE06+D3(BJ), 3 runs (48 to 49 atoms): 383 to 858 s each on 32 vCPUs (AMD EPYC, Intel Xeon).", "single points in VASP, with any trials of other spin states, by r²SCAN+rVV10 (48 atoms): 2,475 s on 16 vCPUs (Intel Xeon).", "single points in VASP, with any trials of other spin states, by r²SCAN+rVV10, rev-vdW-DF2, RPBE+D3(0) (1 atoms): 159 s on 8 vCPUs (AMD EPYC).", "single points in VASP, with any trials of other spin states, by r²SCAN+rVV10, HSE06+D3(BJ) (1 atoms): 114 s on 8 vCPUs (AMD EPYC).", "single points in VASP, with any trials of other spin states, by r²SCAN+rVV10 (1 atoms): 58 s on 8 vCPUs (AMD EPYC)."]}